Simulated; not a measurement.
{"formula": "Sr3Mg2P4", "space_group": "C2/m", "property": "band gap under pressure", "method": {"name": "r²SCAN, from cells of slightly less and more volume with the shape and atoms relaxed, at 0 K", "program": "dft", "known_error": "In our tests of r²SCAN on nine mostly stiff crystals without moments, the gap's dE/d ln V was on average 1.0 eV from the measured one and its dE/dP 7 meV per GPa, though a soft crystal's error per GPa can be many times that."}, "caution": "Some of these results are doubtful; see the notes after them.", "structure": {"cell": {"a": 16.018, "b": 4.337, "c": 6.852, "beta": 111.89}, "sites": [["Sr", "2a", 0, 0, 0], ["Sr", "4i", 0.1397, 0, 0.5598], ["Mg", "4i", 0.3249, 0, 0.0229], ["P", "4i", 0.207, 0, 0.1927], ["P", "4i", 0.4893, 0, 0.3266]], "relaxed_in": "r²SCAN", "starting_structure": "a calculated one from the Alexandria database"}, "values": {"gap_slope_with_pressure_meV_per_GPa": -19.0, "gap_slope_with_log_volume_eV": 1.0, "least_direct_gap_slope_with_log_volume_eV": 0.95, "hydrostatic_bulk_modulus_GPa": 52.7}, "ground_state": {"method": "r²SCAN", "program": "dft", "energy_above_hull_meV_per_atom": 47, "band_gap_eV": 0.08, "magnetic_order": "none"}, "notes_on_the_results": {"notes": ["With 1% less and more volume (steps of 0.01 in ln V), and the shape and atoms relaxed, the pressure changes by +0.54 and −0.52 GPa, which is a bulk modulus of 52.7 GPa. Each 1% of volume changes a by 0.33%, b by 0.30% and c by 0.39%, and the angles too.", "The r²SCAN gap changes by −11 meV when squeezed and by +9 meV when stretched, so dE/d ln V is 1.00 eV and dE/dP is −19.0 meV per GPa.", "The least direct gap changes by −10 meV when squeezed and by +9 meV when stretched, so its dE/d ln V is 0.95 eV and its dE/dP is −18.0 meV per GPa.", "A slope of under 1 eV in the volume is within the method's error, so even its sign is unsure.", "The remaining notes are on the crystal's structure and ground state.", "In r²SCAN, a gap as narrow as this crystal's is often half the real one, or less."]}, "run_times": {"this_property": ["r²SCAN relaxation in a fixed cell, 7 runs (9 atoms, 200 k-points): from 6 s (1 step) to 13 s (3 steps) on 16 vCPUs (AMD EPYC), summing to 70 s.", "r²SCAN single point with band energies, 3 runs (9 atoms, bands at 149 k-points): from 5 s (135 k-points) to 8 s (120 k-points) on 16 vCPUs (AMD EPYC), summing to 18 s.", "Together these used 23 vCPU-minutes."]}}